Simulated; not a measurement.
{"formula": "ZnFe2Cl8", "space_group": "C2/m", "property": "electric field gradients and quadrupole couplings", "method": {"name": "r²SCAN+U+rVV10 (U = 2.5 eV on Fe)", "program": "dft", "known_error": "In our tests on 74 crystals, none a known magnet or with a U, 83 quadrupole couplings lay typically 10% from the measured ones, but small ones can be far off, and in four salts with nearly degenerate d orbitals Fe's Mössbauer splittings were mostly 1.6 to 3 times too large."}, "notes": ["The gradients are for atoms at rest. Vzz is the tensor's principal value of largest size. A coupling is the size of eQVzz/h, for the isotope's tabulated quadrupole moment Q (Stone, IAEA, INDC(NDS)-0833, 2021). A site's number counts its element's sites in the structure's order.", "The gradients are those of the magnetic state, whose order, uneven filling of the orbitals or slight distortion can give a site a gradient or an asymmetry that the structure's symmetry forbids. Where it makes a site's atoms differ, the largest is given. An NQR line leaves out the hyperfine field of that order, which would split it.", "The remaining notes are on the crystal's structure and ground state.", "In our tests on five chlorides and bromides, the gap in r²SCAN with a U was up to 1.5 eV too narrow.", "r²SCAN+U+rVV10 can choose the wrong magnetic order, or give one to a crystal that really has none."], "caution": "Some of these results are doubtful; see the notes after them.", "structure": {"cell": {"a": 12.719, "b": 7.35, "c": 5.948, "beta": 92.54}, "sites": [["Zn", "2a", 0, 0, 0], ["Fe", "4i", 0.1729, 0, 0.6196], ["Cl", "4i", 0.166, 0, 0.2454], ["Cl", "4i", 0.3359, 0, 0.7293], ["Cl", "8j", 0.0813, 0.2297, 0.7662]], "relaxed_in": "r²SCAN+U+rVV10 (U = 2.5 eV on Fe)", "starting_structure": "a calculated one from the Alexandria database"}, "values": {"sites": {"Zn": {"Vzz_1e21_V_per_m2": 2.2, "asymmetry": 0.1, "isotope": "67Zn", "quadrupole_coupling_size_MHz": 6.48, "highest_NQR_line_MHz": 1.94}, "Fe": {"Vzz_1e21_V_per_m2": -4.93, "asymmetry": 0.81}, "Cl1": {"Vzz_1e21_V_per_m2": 11.4, "asymmetry": 0.49, "Vzz_axis": "at 17° to its shortest bond (to Fe)", "isotope": "35Cl", "quadrupole_coupling_size_MHz": 22.5, "highest_NQR_line_MHz": 11.7}, "Cl2": {"Vzz_1e21_V_per_m2": 9.49, "asymmetry": 0.07, "Vzz_axis": "towards a neighbouring Fe", "isotope": "35Cl", "quadrupole_coupling_size_MHz": 18.8, "highest_NQR_line_MHz": 9.39}, "Cl3": {"Vzz_1e21_V_per_m2": -10.1, "asymmetry": 0.43, "Vzz_axis": "at 90° to its shortest bond (to Fe)", "isotope": "35Cl", "quadrupole_coupling_size_MHz": 20.0, "highest_NQR_line_MHz": 10.3}}}, "ground_state": {"method": "r²SCAN+U+rVV10", "program": "dft", "energy_above_hull_meV_per_atom": 72, "magnetic_order": "antiferromagnetic"}, "notes_on_the_results": {"notes": ["By Löwdin's projections, Cl1's p orbital along the axis of Vzz holds 1.75 electrons, and the two across it 1.91 each on average; Cl2's p orbital along the axis of Vzz holds 1.73 electrons, and the two across it 1.88 each on average; Cl3's p orbital along the axis of Vzz holds 1.93 electrons, and the two across it 1.80 each on average. These counts move charge from anions to cations, so they compare only between sites with like neighbours, and to about 0.03 electron. In our tests an imbalance of under 0.2 electron followed the gradient poorly.", "Where the asymmetry is near 1, Vzz's sign and axis say little.", "The remaining notes are on the crystal's structure and ground state.", "The crystal's relaxation moved far from the starting structure."]}, "run_times": {"this_property": ["r²SCAN+U+rVV10 single point with electric field gradients (11 atoms, 150 k-points, spin-polarised): 42 s on 16 vCPUs (Intel Xeon).", "r²SCAN+U+rVV10 single point (11 atoms, 150 k-points, spin-polarised): 30 s on 16 vCPUs (AMD EPYC).", "Together these used 19 vCPU-minutes."]}}